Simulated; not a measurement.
{"formula": "CrPd2", "space_group": "Immm", "property": "magnetocrystalline anisotropy and orbital moments", "method": {"name": "r²SCAN with spin–orbit coupling, in the projected form, by second variation, summed by tetrahedra", "program": "dft", "known_error": "On 20 ferromagnetic metals in our tests, given their measured structures and orders, it had the measured easy direction for 16 and the anisotropy constant within a factor of two for 10, but another order can reverse its sign. r²SCAN has no unique form for spins that can tilt. On 60 random magnets with small cells, in the DFT code but with smearing, older PAW data and coarser k-meshes, the spin–orbit part in its multicollinear form, which we trust less, differed from the projected form's by a median of 21%, and had the other sign for 6. In the projected form, second variation came within 10% of self-consistent runs for 56 of the 58 of those that had both."}, "notes": ["The anisotropy is for 0 K, and includes the dipolar energy. We haven't tested the orbital moments against measurements.", "The remaining notes are on the crystal's structure and ground state.", "r²SCAN can give a metal moments that are too large, or that the real one lacks, and can choose the wrong order.", "r²SCAN's large moments on Cr made several metals' volumes over 5% too large in our tests."], "values": {"anisotropy_constant_MJ_per_m3": 1.36, "anisotropy_energy_meV_per_magnetic_atom": 0.38, "easy_axis": "[1 −0.70 0]", "hard_axis": "c", "direction_is_clear_of_the_k_point_error": true, "orbital_moments_μB": {"spins along [1 −0.70 0]": {"Cr": 0.029, "Pd": 0.03}, "spins along [1 0.78 0]": {"Cr": 0.015, "Pd": -0.001}}}, "structure": {"cell": {"a": 2.794, "b": 3.778, "c": 8.35}, "sites": [["Cr", "2a", 0, 0, 0], ["Pd", "4i", 0, 0, 0.3365]], "relaxed_in": "r²SCAN", "starting_structure": "a calculated one from the Alexandria database"}, "ground_state": {"method": "r²SCAN", "program": "dft", "energy_above_hull_meV_per_atom": 0, "magnetic_order": "antiferromagnetic"}, "notes_on_the_results": {"notes": ["In the calculated order, spins are opposed in all of the Cr–Cr pairs at 2.79 Å and in all at 3.78 Å. The real crystal's pattern can be another.", "Spin–orbit coupling is added to the collinear state by second variation. In r²SCAN the spin moments within atomic spheres are Cr ±3.31, Pd ±0.09 μB.", "The easiest direction is [1 −0.70 0]. Spins along [1 0.78 0] cost 0.375 meV per magnetic atom more, and along c, the hardest, 0.821. The barrier between the first two is K = 1.36 MJ/m³, to within about 0.17 from the k-points and how they are summed. The order has less symmetry than the crystal, and this is for the domain whose spins are reversed by the shortest step along [1 −1 1] and kept by that along [111].", "In meV per magnetic atom, the energy along [1 0.78 0] less that along [1 −0.70 0] is made of +0.279 from spin–orbit coupling in second variation with smearing, +0.094 from removing the smearing and +0.002 from the dipolar fields between the atoms (without a sample's shape). Half the change in each element's spin–orbit energy is Cr −0.186, Pd +0.452. That splits what two elements cause together equally between them, and would add up to the first part if second order were exact.", "Orbital moments are means over a site's atoms, projected on orthogonalised (Löwdin) atomic orbitals, in second variation, and positive where parallel to the atom's spin.", "The dipolar part is summed over the spin density of the run without spin–orbit coupling. It leaves out each atom's field on itself, taking an atom to be all the points that lie nearest to it. With touching spheres as the atoms, it would be +0.001 meV per magnetic atom, in place of +0.002.", "In its projected form, r²SCAN sees the spin density only along the direction that is being tested, so a tilt of the spins away from that direction has no exchange field.", "The finest k-mesh has 13,824 points. The directions' energies are summed on it by tetrahedra, which have no smearing but converge more slowly with the k-mesh. The density, the spin and orbital moments and the elements' shares have a Gaussian smearing of 0.1 eV. The PAW data and the cutoff, of 528 eV, are the defaults of the DFT code."]}, "run_times": {"this_property": ["r²SCAN single point (6 atoms, 8×8×8 k-mesh, spin-polarised): 17 s on 8 vCPUs (Intel Xeon).", "NumPy and SciPy, dipolar sum over the spin density: 2 s on 8 vCPUs (Intel Xeon).", "r²SCAN single point with force-theorem magnetic anisotropy, continued from the converged state, 2 runs (6 atoms, 8×8×8 k-mesh, spin-polarised): 3.5 min (16×16×16 k-mesh for the non-self-consistent bands) and 8.3 min (24×24×24 k-mesh for the non-self-consistent bands) on 8 vCPUs (Intel Xeon).", "Together these used 97 vCPU-minutes."]}}